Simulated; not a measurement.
{"formula": "Fe2Pd3Au", "space_group": "P4/mmm", "property": "surface energy and work function", "of": {"face": "(1 0 0)", "terminations": ["Fe2Au, with 3 Pd at 1.38 Å beneath it as cut", "3 Pd, with Fe2Au at 1.38 Å beneath it as cut"]}, "method": {"name": "r²SCAN on a slab", "program": "dft", "known_error": "In our r²SCAN tests on four faces of Fe and Ni, work functions were 0.25 to 1.0 eV too low, and Fe's mean surface energy matched measurement; other magnets' are untested."}, "notes": ["The slab was started in the crystal's magnetic order, and no other was tried at the face.", "The surface stress is rough: in our test on one face of a metal, it went from 0.8 to 1.9 N/m with the mesh and the thickness.", "The moments are sizes, for each element's outermost atoms, however deep those lie. Each is within a sphere whose radius is about 0.4 of its atom's shortest bond, so a change in that bond at the face changes the value by that alone.", "The slab's two sides differ, so its energy and stress are their means, and any pair of numbers is in the order of the terminations.", "The slab is bare and stoichiometric. A learned potential (PET-OMat) chose its cut and starting positions, from which r²SCAN relaxed it, with its middle held. A reconstruction may have been missed, and no other thickness was tried.", "The values leave out spin–orbit coupling.", "The remaining notes are on the crystal's structure and ground state.", "r²SCAN puts the magnetic metals Cr, Fe and Co too low in energy beside many of their compounds, so one that has been made can seem unstable, most of all where that element is among its competing phases.", "r²SCAN can give a metal moments that are too large, or that the real one lacks, and can choose the wrong order."], "values": {"mean_surface_energy_J_per_m2": 1.68, "work_function_eV": [4.38, 4.3], "mean_tensile_surface_stress_averaged_over_directions_N_per_m": 1.2, "outer_atoms_move_out_from_slab_middle_A": [{"Fe": -0.32, "Au": 0.1}, {"Pd": -0.06}], "moment_within_spheres_of_topmost_atoms_μB": [{"Fe": 3.3, "Pd": 0.32}, {"Fe": 3.4, "Pd": 0.31}], "their_moment_within_spheres_in_the_crystal_μB": [{"Fe": 3.32, "Pd": 0.31}, {"Fe": 3.32, "Pd": 0.31}]}, "structure": {"cell": {"a": 2.763, "c": 11.444}, "sites": [["Fe", "2g", 0, 0, 0.1596], ["Pd", "1c", 0.5, 0.5, 0], ["Pd", "2h", 0.5, 0.5, 0.3135], ["Au", "1b", 0, 0, 0.5]], "relaxed_in": "r²SCAN", "starting_structure": "a calculated one from the Alexandria database", "slab": {"atoms": 24, "thickness_A": 11.1, "surface_cell": {"a": 2.76, "b": 11.44, "gamma": 90.0}}}, "ground_state": {"method": "r²SCAN", "program": "dft", "energy_above_hull_meV_per_atom": 18, "magnetic_order": "ferromagnetic"}, "notes_on_the_results": {"notes": ["The cut breaks 25.3 Fe–Pd (2.63 to 2.67 Å), 12.7 Pd–Au (2.89 Å), 9.5 Pd–Pd (2.76 Å), 6.3 Fe–Fe (2.76 Å) and 3.2 Au–Au (2.76 Å) bonds per nm², for the two new faces together.", "Another cut of this face gives 1.7 J/m².", "Another cut of this face gives 1.67 J/m²."]}, "run_times": {"this_property": ["The learned potential PET-OMat, first guess at the structure, which DFT may not use (6 atoms): 8 s on 4 vCPUs (AMD EPYC).", "The learned potential PET-OMat, screening and relaxations of candidate slabs, 3 runs (at most 96 atoms): from 31 s (1 face) to 3.3 min (14 faces) on 16 vCPUs (AMD EPYC), summing to 4.8 min.", "r²SCAN relaxation in a fixed cell, 5 runs (spin-polarised, cell with vacuum): from 9 s (6 atoms, 196 k-points, 4 steps) to 3.5 min (48 atoms, 28 k-points, 7 steps) on 16 vCPUs (AMD EPYC), summing to 8.2 min.", "r²SCAN single point (6 atoms, 400 k-points, spin-polarised, cell with vacuum): 70 s on 4 vCPUs (Intel Xeon).", "r²SCAN single point, 8 runs (spin-polarised): from 15 s (6 atoms, 2,400 k-points) to 3.8 min (48 atoms, 60 k-points, cell with vacuum) on 16 vCPUs, summing to 11 min.", "Together these used 6.6 vCPU-hours.", "These runs were for 5 cuts of its faces together."]}}